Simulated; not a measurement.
{"formula": "KAgNpS3", "space_group": "Cmcm", "property": "magnetic ground state among collinear orders", "method": {"name": "r²SCAN", "program": "dft", "known_error": "On compounds of Ce, Yb and the actinides in our tests, it told rightly whether a magnet has a net moment or is an antiferromagnet in 29 of 41, and gave moments to 30 of 43 that have no magnetic order."}, "notes": ["The moments are spins alone, and a site's is that within a sphere whose radius is about 0.4 of its atom's shortest bond.", "A label such as S1 counts that element's sites, in the structure's order.", "The values with spin–orbit coupling rest on a further run, with no atom moved and the spins started along c. All the others leave it out.", "A partly filled 5f shell has several states in r²SCAN, and a calculation can end in one that is up to 0.1 eV per atom above the lowest, with another gap and another ranking of the magnetic orders.", "The moments on neptunium are the spins alone, without the orbital moment, which opposes the spin and is usually as large or larger. The real moments on neptunium, and their order, may be quite different, or they may vanish.", "r²SCAN puts the filled 5f levels of neptunium too high and the empty ones too low, so the real gap may be much wider than r²SCAN's.", "With spin–orbit coupling a gap in r²SCAN is usually too narrow, so it needn't be nearer the real one than the gap without."], "caution": "Some of these results are doubtful; see the notes after them.", "values": {"magnetic_order": "ferromagnetic", "kind_of_order_is_decided_in_this_method": false, "net_moment_μB_per_formula_unit": 3.0, "magnetisation_T": 0.23, "site_moments_μB": {"Np": 3.0, "S1": -0.06, "S2": -0.07}, "with_spin_orbit": {"sizes_of_spin_moments_μB": {"Np": 2.84}, "net_spin_moment_μB_per_formula_unit": 2.88}, "without_it_on_the_same_k_points": {"sizes_of_spin_moments_μB": {"Np": 3.0}, "net_spin_moment_μB_per_formula_unit": 3.0}, "list_of_orders": [{"order": "spins opposed in none of the Np–Np pairs at 4.10 Å, none at 5.25 Å and all at 7.31 Å", "energy_meV_per_magnetic_atom": -0.1}, {"order": "parallel spins", "energy_meV_per_magnetic_atom": 0}, {"order": "spins opposed in none of the Np–Np pairs at 4.10 Å, half at 5.25 Å and all at 7.31 Å", "energy_meV_per_magnetic_atom": 3.9}, {"order": "spins opposed in none of the Np–Np pairs at 4.10 Å, half at 5.25 Å and none at 7.31 Å", "energy_meV_per_magnetic_atom": 4.0}, {"order": "spins opposed in none of the Np–Np pairs at 4.10 Å, all at 5.25 Å and all at 7.31 Å", "energy_meV_per_magnetic_atom": 7.9}]}, "structure": {"cell": {"a": 4.104, "b": 14.027, "c": 10.491}, "sites": [["K", "4c", 0, 0.2612, 0.25], ["Ag", "4c", 0, 0.5465, 0.25], ["Np", "4a", 0, 0, 0], ["S", "4c", 0, 0.9382, 0.25], ["S", "8f", 0, 0.3743, 0.5404]], "relaxed_in": "r²SCAN", "starting_structure": "a measured one from the Crystallography Open Database"}, "ground_state": {"method": "r²SCAN", "program": "dft", "energy_above_hull_meV_per_atom": 0}, "notes_on_the_results": {"notes": ["By their coarse meshes of k-points, the list's energies can be several meV off.", "The magnetic order is undecided, since the lowest states are too close to rank with confidence. One of them has opposed spins and no net moment, and the values are for another. The pairs that S bridges at over 140° are Np–S–Np at 5.25 Å (143°).", "No state is clearly lower than this one, of those found from ten collinear starts. The list's distances and energies, per Np, are from rougher runs with fewer k-points, on the structure relaxed from parallel spins. With the full k-points, and relaxed only where that promised a gain, the best other state lies 0.1 meV per Np lower. That is so slight that parallel spins are shown by convention. The list leaves out further states, from +8.0 up."]}}